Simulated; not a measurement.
{"formula": "NaLi2Ba3H9", "space_group": "P-3m1", "property": "effective masses", "method": {"name": "r²SCAN without spin–orbit coupling or phonons, as the bare bands' conductivity masses, averaged over each edge's carriers at 300 K", "program": "The DFT code and BoltzTraP2 26.3.1", "known_error": "In our tests against HSE06 with spin–orbit coupling, r²SCAN's mean masses were 8% off for the electrons of 12 semiconductors and 13% off for the holes of nine, which were mostly too light."}, "notes": ["A carrier's mass is the harmonic mean over directions.", "The distance to the next band is the least at one k-point, among the states within 0.1 eV of the edge.", "The remaining notes are on the crystal's structure and ground state.", "The gap in r²SCAN is typically 20 to 30% too narrow, by our tests."], "structure": {"cell": {"a": 5.757, "c": 7.065}, "sites": [["Na", "1a", 0, 0, 0], ["Li", "2d", "1/3", "2/3", 0.334], ["Ba", "1b", 0, 0, 0.5], ["Ba", "2d", "1/3", "2/3", 0.8263], ["H", "3f", 0.5, 0, 0.5], ["H", "6i", 0.1746, 0.8254, 0.1782]], "relaxed_in": "r²SCAN", "starting_structure": "a calculated one from the Alexandria database"}, "values": {"electron_mass_mₑ": 0.43, "electron_density_of_states_mass_mₑ": 0.89, "effective_density_of_conduction_states_at_300_K_per_cm3": 2.1e+19, "conduction_bottom_at": "M", "distance_to_the_next_conduction_band_eV": 0.86, "hole_mass_mₑ": 0.51, "hole_masses_by_direction_mₑ": {"in the ab plane": 0.51, "along c": 0.52}, "hole_density_of_states_mass_mₑ": 1.1, "effective_density_of_valence_states_at_300_K_per_cm3": 2.7e+19, "valence_top_at": "L", "distance_to_the_next_valence_band_eV": 1.04}, "ground_state": {"method": "r²SCAN", "program": "dft", "energy_above_hull_meV_per_atom": 9, "magnetic_order": "none"}, "run_times": {"this_property": ["r²SCAN single point with band energies (15 atoms, 4×4×4 k-mesh, bands at 38 k-points): 7 s on 4 vCPUs (Intel Xeon).", "r²SCAN single point with band energies, 5 runs (15 atoms, 4×4×4 k-mesh): from 4 s (bands at 175 k-points) to 9 s (bands at 320 k-points) on 16 vCPUs (Intel Xeon), summing to 32 s.", "BoltzTraP2, band interpolation and Boltzmann transport (15 atoms, 2 bands, 603 irreducible k-points): 14 s on 4 vCPUs (Intel Xeon).", "Together these used 9.9 vCPU-minutes."]}}